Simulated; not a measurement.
{"formula": "KAu3SeS", "space_group": "P3m1", "property": "band gap", "method": {"name": "HSE06, without phonons or spin–orbit coupling, but for the values that name the coupling", "program": "dft", "known_error": "In our tests on 150 semiconductors to which it gave 1 to 4 eV, HSE06 missed the measured gap by 0.3 eV on average, and was up to about 1 eV too narrow in ionic ones."}, "notes": ["HSE06's band edges were sought on its k-mesh, at points where the ground state's bands lie at or near their edges, and where its own levels pointed to a narrower gap. So a place that symmetry doesn't fix is usually taken from those bands, and is only rough.", "The change that spin–orbit coupling makes to the gap is from HSE06 made self-consistent with it.", "In our tests on 16 gaps under 4 eV, HSE06 with the coupling was 0.2 eV narrower than measured on average, and it can be 1 eV narrower in an ionic crystal.", "Coordinates of k are in the reciprocal axes of the conventional cell."], "structure": {"cell": {"a": 5.944, "c": 5.127}, "sites": [["K", "1a", 0, 0, 0], ["Au", "3d", 0.5003, 0.4997, 0.4863], ["Se", "1b", "1/3", "2/3", 0.8313], ["S", "1c", "2/3", "1/3", 0.1722]], "relaxed_in": "r²SCAN+rVV10", "starting_structure": "a calculated one from the Open Quantum Materials Database"}, "values": {"band_gap_eV": 1.77, "gap_type": "indirect", "valence_top_at": "A", "conduction_bottom_at": "near k = (0, 0, 0.09)", "least_direct_gap_eV": 2.38, "least_direct_gap_at": "near k = (0, 0, 0.12)", "band_gap_with_spin_orbit_eV": 1.54, "least_direct_gap_with_spin_orbit_eV": 2.13}, "ground_state": {"method": "r²SCAN+rVV10", "program": "dft", "energy_above_hull_meV_per_atom": 42, "band_gap_eV": 1.36, "band_gap_with_spin_orbit_eV": 1.15, "magnetic_order": "none"}, "run_times": {"this_property": ["HSE06 single point with band energies, 2 runs (6 atoms): 19 s (36 k-points, bands at 3 k-points) and 61 s (150 k-points, bands at 5 k-points) on 16 vCPUs (Intel Xeon).", "HSE06+SOC single point with band energies (6 atoms, 36 k-points, bands at 3 k-points): 78 s on 16 vCPUs (AMD EPYC).", "Together these used 42 vCPU-minutes."]}}